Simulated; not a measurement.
{"formula": "La2RhSi2", "space_group": "C2/m", "property": "magnetic ground state among collinear orders", "method": {"name": "r²SCAN", "program": "dft", "known_error": "On metals with no moment on V to Ni or in an f shell in our tests, it told rightly whether a magnet has a net moment or is an antiferromagnet in 4 of 7, gave moments to 7 of 18 that have no magnetic order, and made weak magnets' moments several times too large. Its competing phases and elements may have used any of our builds. Put on one zero, their energies agreed within 0.13 meV per atom in nine of ten, but about one magnetic run in fifty ended in another state."}, "notes": ["The moments are spins alone, and a site's is that within a sphere whose radius is about 0.4 of its atom's shortest bond.", "A label such as La1 counts that element's sites, in the structure's order.", "r²SCAN can give a metal moments that are too large, or that the real one lacks, and can choose the wrong order."], "caution": "Some of these results are doubtful; see the notes after them.", "values": {"magnetic_order": "antiferromagnetic", "kind_of_order_is_decided_in_this_method": true, "net_moment_μB_per_formula_unit": 0.0, "site_moments_μB": {"La1": [0.18, -0.18], "La2": [0.05, -0.05]}, "list_of_orders": [{"order": "the ground state's order (spins opposed in none of the La1–La1 pairs at 3.77 Å and all at 8.06 Å)", "energy_meV_per_magnetic_atom": -2.2}, {"order": "parallel spins", "energy_meV_per_magnetic_atom": 0}, {"order": "spins opposed in 1/3 of the La1–La1 pairs at 3.77 Å (0.2 μB on only half of the La)", "energy_meV_per_magnetic_atom": 6.6}, {"order": "spins opposed in 1/3 of the La1–La1 pairs at 3.77 Å and all at 8.06 Å", "energy_meV_per_magnetic_atom": 7.6}]}, "structure": {"cell": {"a": 11.82, "b": 4.276, "c": 11.259, "beta": 126.21}, "sites": [["La", "4i", 0.0879, 0, 0.4044], ["La", "4i", 0.3366, 0, 0.8313], ["Rh", "4i", 0.3394, 0, 0.1205], ["Si", "4i", 0.0978, 0, 0.9242], ["Si", "4i", 0.3798, 0, 0.3705]], "relaxed_in": "r²SCAN", "starting_structure": "a calculated one from the Alexandria database"}, "ground_state": {"method": "r²SCAN", "program": "dft", "energy_above_hull_meV_per_atom": 57}, "notes_on_the_results": {"notes": ["By their coarse meshes of k-points, the list's energies can be several meV off.", "Another structure of this formula, one from Alexandria in space group C2/m too but with its atoms arranged differently, lies 18 meV per atom below the crystal.", "Spins are parallel out to 7.12 Å, and opposed in all of the La1–La1 pairs at 8.06 Å and in all at 8.08 Å. The spins form (001) layers 1.7 to 7.3 Å apart, two up and two down.", "This is the lowest state found from 19 collinear starts. The list's distances and energies, per magnetic atom, are from rougher runs with fewer k-points, on the structure relaxed from parallel spins. With the full k-points, and relaxed only where that promised a gain, this state lies 4.1 meV per magnetic atom below parallel spins. Relaxing this order promised next to no gain, so its structure is the one to which the parallel start relaxed. The list leaves out further states, from +9.5 up. The atoms that count as magnetic here are half of the La."]}}